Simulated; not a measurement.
{"formula": "PdS2", "space_group": "Pbca", "property": "relaxed structure and ground state", "method": {"name": "OFR2", "program": "VASP 6.6.1", "in_general": "The crystal is relaxed with density functional theory in VASP, a plane-wave PAW code, using OFR2, a meta-GGA functional that takes the density's Laplacian in place of the orbitals' kinetic energy, with spin. DFT starts from a learned potential's guess (PET-MAD or PET-OMat) where that lies near the starting structure, and from the starting structure too where the guess goes far. A few collinear magnetic orders are tried wherever a moment survives, and the relaxation keeps the starting symmetry unless such an order lowers it. All this is at 0 K, for perfectly ordered crystals, without zero-point energy, spin–orbit coupling, a Hubbard U or long-range dispersion forces. VASP gives the energies, forces and stresses, and our own optimiser moves the atoms and the cell, with the stress corrected for the finite cutoff. In our tests 14 of 17 magnets with up to four atoms gave a result, for 4 to 38 core-hours each, and most larger ones hadn't after three hours on 16 CPUs. Its stress missed its energy's slope by enough to move the volumes of elemental H, Mn and Fe by 4 to 5%, and its forces on Zr were noisy by up to 0.08 eV/Å. Two elements that it doesn't take here converged in it to energies that seem too low by over 0.1 eV per atom, and a compound could do the same.", "caveats": ["In our tests this functional took one or more elements, which it isn't run on, to energies that seem too low by over 0.1 eV per atom. A compound could do the same."]}, "structure": {"cell": {"a": 5.457, "b": 5.547, "c": 7.696}, "sites": [["Pd", "4a", 0, 0, 0], ["S", "8c", 0.1053, 0.1112, 0.4179]], "relaxed_in": "OFR2", "starting_structure": "a measured one from the Crystallography Open Database", "before_relaxation": {"space_group": "Pbca", "cell": {"a": 5.46, "b": 5.541, "c": 7.531}, "sites": [["Pd", "4a", 0, 0, 0], ["S", "8c", 0.107, 0.112, 0.425]]}}, "values": {"volume_Å3_per_atom": 19.41, "density_g_per_cm3": 4.86, "formation_energy_eV_per_atom": -0.332, "band_gap_eV": 0.24, "least_direct_gap_eV": 1.03, "magnetic_order": "none"}, "measured": ["Measured at an unlisted temperature: a = 5.460 Å, b = 5.541 Å and c = 7.531 Å (Grønvold and Røst, Acta Crystallographica 10, 329, 1957; COD 2310589). The relaxed volume is 2.2% larger. In the measured cell, the relaxed fractional coordinates put every atom within 0.06 Å of its measured place."], "notes_on_the_results": {"notes": ["Relaxed PdS₂: space group Pbca, 12 atoms in the primitive cell, 19.41 Å³ per atom, 4.86 g/cm³", "Neighbours: Pd has 10 S (4 at 2.32 to 2.33 and 6 at 3.32 to 3.50 Å) [PdS₄ square, angles 87 to 93°]. S has 1 S at 2.11 Å and 5 Pd (2 at 2.32 to 2.33 and 3 at 3.32 to 3.50 Å). The shortest Pd–Pd distance is 3.89 Å.", "The strongest bonds, judged by their lengths, form layers, and the shortest contact between those is Pd–S at 3.32 Å.", "Formation energy: −0.332 eV per atom, from fcc Pd (space group Fm-3m, ferromagnetic in OFR2, unlike the real metal) and orthorhombic S₈ (space group Fddd).", "Magnetism: no moments survive from a start with parallel spins.", "Band gap (OFR2): 0.24 eV, indirect, from Γ to a point near k = (0.4, 0.46, 0). The least direct gap is 1.03 eV, at a point near k = (0.28, 0, 0). Here k is in the reciprocal axes of the conventional cell."]}, "run_times": {"this_calculation": ["VASP, OFR2 single point (12 atoms, 24 k-points, spin-polarised, light settings): 2.4 min on 4 vCPUs (AMD EPYC).", "VASP, OFR2 single point (12 atoms, 128 k-points): 2.2 min on 16 vCPUs (AMD EPYC).", "The learned potential PET-OMat, finite-difference Hessian to precondition DFT's relaxation, 2 runs (12 atoms): 8 to 9 s each on 4 vCPUs.", "VASP, OFR2 relaxation, 2 runs (12 atoms): 5.5 min (36 k-points, 4 steps) and 8.9 min (96 k-points, 3 steps) on 16 vCPUs (AMD EPYC).", "VASP, OFR2 single point with band energies (12 atoms, 96 k-points, bands at 148 k-points): 4.0 min on 16 vCPUs (Intel Xeon).", "Together these used 5.7 vCPU-hours."]}}